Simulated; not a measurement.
{"formula": "NiHfON", "space_group": "P2_1/m", "property": "magnetic ground state among collinear orders", "method": {"name": "r²SCAN", "program": "dft", "known_error": "On metals of V to Ni other than oxides and halides in our tests, it told rightly whether a magnet has a net moment or is an antiferromagnet in 82 of 96, made strong magnets' net moments 14% too large on average, and gave moments to 13 of 22 that have no magnetic order. Its competing phases and elements may have used any of our builds. Put on one zero, their energies agreed within 0.13 meV per atom in nine of ten, but about one magnetic run in fifty ended in another state."}, "notes": ["The moments are spins alone, and a site's is that within a sphere whose radius is about 0.4 of its atom's shortest bond.", "The values with spin–orbit coupling rest on a further run, with no atom moved and the spins started along c. All the others leave it out.", "Plain r²SCAN's moments in the antiferromagnetic metals that we tested were about right where the measured ones are large, but 1 to 2 μB too high where those are about 2 μB or less. Plain r²SCAN also gives moments, small or large, to many metals that have no magnetic order."], "caution": "Some of these results are doubtful; see the notes after them.", "structure": {"cell": {"a": 3.13, "b": 3.428, "c": 7.808, "beta": 90.44}, "sites": [["Ni", "2e", 0.2473, 0.25, 0.0634], ["Hf", "2e", 0.7545, 0.25, 0.6668], ["O", "2e", 0.2504, 0.25, 0.4885], ["N", "2e", 0.7482, 0.25, 0.2065]], "relaxed_in": "r²SCAN", "starting_structure": "a calculated one from the Open Quantum Materials Database"}, "values": {"magnetic_order": "antiferromagnetic", "kind_of_order_is_decided_in_this_method": true, "net_moment_μB_per_formula_unit": 0.0, "site_moments_μB": {"Ni": [0.3, -0.3]}, "with_spin_orbit": {"sizes_of_spin_moments_μB": {"Ni": 0.27}}, "without_it_on_the_same_k_points": {"sizes_of_spin_moments_μB": {"Ni": 0.28}}, "list_of_orders": [{"order": "the ground state's order (spins opposed in none of the Ni–Ni pairs at 2.51 Å, all at 2.54 Å, none at 7.19 Å and all at 7.21 Å)", "energy_meV_per_magnetic_atom": -5.8}, {"order": "spins opposed in none of the Ni–Ni pairs at 2.51 Å, all at 2.54 Å, all at 7.19 Å and none at 7.21 Å", "energy_meV_per_magnetic_atom": -5.8}, {"order": "spins opposed in half of the Ni–Ni pairs at 2.51 Å, half at 2.54 Å, half at 7.19 Å and half at 7.21 Å", "energy_meV_per_magnetic_atom": -5.7}, {"order": "spins opposed in all of the Ni–Ni pairs at 2.51 Å, none at 2.54 Å, all at 7.19 Å and none at 7.21 Å", "energy_meV_per_magnetic_atom": -3.4}, {"order": "no moments", "energy_meV_per_magnetic_atom": 0}]}, "ground_state": {"method": "r²SCAN", "program": "dft", "energy_above_hull_meV_per_atom": 504}, "notes_on_the_results": {"notes": ["By their coarse meshes of k-points, the list's energies can be several meV off.", "The crystal's structure is within 0.1 Å of space group Pmmn.", "The crystal's relaxation began in space group P4/nmm with 8 atoms in the primitive cell, and didn't keep that symmetry.", "Spins are parallel out to 2.51 Å, and opposed in all of the Ni–Ni pairs at 2.54 Å and in all at 3.13 Å. The spins form (101) layers 1.1 to 1.8 Å apart, two up and two down. DFT often gives a metal weak moments that the real one lacks, so this one's may not be real.", "This is the lowest state found from 29 collinear starts. The list's distances and energies, per Ni, are from rougher runs with fewer k-points, on one structure close to the final one. With the two compared states relaxed and with the full k-points, this state lies 247 meV per Ni below parallel spins.", "Parallel spins lie far closer to this order in the list, so they have a lower state than the one that was relaxed. The final difference is then too large for a coupling of the spins."]}}